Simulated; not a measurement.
{"formula": "LiMnFeF6", "space_group": "P321", "property": "Raman spectrum", "method": {"name": "harmonic modes at Γ, from force constants by displacements in r²SCAN+U, and Born charges and Raman tensors by perturbation theory in PBEsol, with Placzek's formula for a powder's areas at 532 nm and 300 K, off resonance", "program": "The DFT code, with our own scripts for the modes, their symmetries and their areas", "known_error": "In our tests on 11 magnets with a gap, ten of them with a U, half of 62 measured Raman lines were met within 1.2%, and nine in ten within 3.8%."}, "notes": ["Strongest means of largest area. Widths aren't calculated, and a narrow line may stand taller.", "At third order the DFT code takes a magnet only in a GGA without a U, whose gap is usually far too narrow, and the response may then be several times too large. So the lines' areas, the permittivity and any longitudinal frequency are unsettled, and nothing that rests on them counts as a value.", "Only a few kinds of bond are examined in naming a mode's motion, so it may also stretch others.", "Polar modes are given at their transverse frequencies, with only the Raman area that is scattered within about 15 cm⁻¹ of those. Their longitudinal and oblique waves scatter at other frequencies, and are left out of the lines, the total and the shares.", "Scattering by magnons is left out.", "The remaining notes are on the crystal's structure and ground state.", "In our tests on five chlorides and bromides, the gap in r²SCAN with a U was up to 1.5 eV too narrow. We have tested no fluoride, whose gap may be several eV too narrow.", "r²SCAN+U can choose the wrong magnetic order, or give one to a crystal that really has none."], "caution": "Some of these results are doubtful; see the notes after them.", "structure": {"cell": {"a": 8.715, "c": 4.721}, "sites": [["Li", "3e", 0.2959, 0, 0], ["Mn", "3f", 0.6367, 0, 0.5], ["Fe", "1b", 0, 0, 0.5], ["Fe", "2d", "1/3", "2/3", 0.9997], ["F", "6g", 0.0993, 0.8849, 0.7271], ["F", "6g", 0.1213, 0.5415, 0.7697], ["F", "6g", 0.2213, 0.7689, 0.2265]], "relaxed_in": "r²SCAN+U (U = 1.7 eV on Mn and 2.5 eV on Fe)", "starting_structure": "a calculated one from the Materials Project"}, "values": {"lines_allowed_by_symmetry": 38, "strongest_line_cm-1": null, "strongest_line_percent_of_area": null, "strongest_line_efficiency_1e-9_per_cm_per_sr": null, "total_efficiency_1e-9_per_cm_per_sr": null, "lines": [{"frequency_cm-1": 94, "symmetry": "E", "area_percent_of_strongest": null, "kinetic_energy_and_motion": "Mn 44%, F 32%, Fe 24%"}, {"frequency_cm-1": 101, "symmetry": "A1", "area_percent_of_strongest": null, "kinetic_energy_and_motion": "F 76%, Fe 24%; shifts FeF₆ groups"}, {"frequency_cm-1": 113, "symmetry": "E", "area_percent_of_strongest": null, "kinetic_energy_and_motion": "F 86%; turns FeF₆ groups"}, {"frequency_cm-1": 127, "symmetry": "E", "area_percent_of_strongest": null, "kinetic_energy_and_motion": "F 64%, Fe 17%, Mn 15%"}, {"frequency_cm-1": 128, "symmetry": "E", "area_percent_of_strongest": null, "kinetic_energy_and_motion": "F 76%, Fe 21%"}, {"frequency_cm-1": 134, "symmetry": "A1", "area_percent_of_strongest": null, "kinetic_energy_and_motion": "Mn 51%, F 43%"}, {"frequency_cm-1": 152, "symmetry": "E", "area_percent_of_strongest": null, "kinetic_energy_and_motion": "F 78%, Mn 20%; turns FeF₆ groups"}, {"frequency_cm-1": 160, "symmetry": "E", "area_percent_of_strongest": null, "kinetic_energy_and_motion": "Mn 50%, F 45%"}, {"frequency_cm-1": 182, "symmetry": "E", "area_percent_of_strongest": null, "kinetic_energy_and_motion": "F 87%; bends FeF₆ groups"}, {"frequency_cm-1": 203, "symmetry": "A1", "area_percent_of_strongest": null, "kinetic_energy_and_motion": "F 95%; bends FeF₆ groups"}, {"frequency_cm-1": 204, "symmetry": "E", "area_percent_of_strongest": null, "kinetic_energy_and_motion": "F 62%, Mn 25%"}, {"frequency_cm-1": 213, "symmetry": "E", "area_percent_of_strongest": null, "kinetic_energy_and_motion": "F 73%, Fe 15%; bends FeF₆ groups"}, {"frequency_cm-1": 222, "symmetry": "A1", "area_percent_of_strongest": null, "kinetic_energy_and_motion": "F 69%, Fe 22%; bends FeF₆ groups"}, {"frequency_cm-1": 222, "symmetry": "E", "area_percent_of_strongest": null, "kinetic_energy_and_motion": "F 81%; bends FeF₆ groups"}, {"frequency_cm-1": 232, "symmetry": "E", "area_percent_of_strongest": null, "kinetic_energy_and_motion": "F 59%, Fe 15%; bends FeF₆ groups"}, {"frequency_cm-1": 236, "symmetry": "A1", "area_percent_of_strongest": null, "kinetic_energy_and_motion": "F 69%, Mn 16%, Fe 15%"}, {"frequency_cm-1": 257, "symmetry": "E", "area_percent_of_strongest": null, "kinetic_energy_and_motion": "F 47%, Li 40%"}, {"frequency_cm-1": 257, "symmetry": "A1", "area_percent_of_strongest": null, "kinetic_energy_and_motion": "F 83%; bends FeF₆ groups"}, {"frequency_cm-1": 264, "symmetry": "E", "area_percent_of_strongest": null, "kinetic_energy_and_motion": "F 70%, Mn 16%"}, {"frequency_cm-1": 272, "symmetry": "E", "area_percent_of_strongest": null, "kinetic_energy_and_motion": "F 82%; bends FeF₆ groups"}, {"frequency_cm-1": 283, "symmetry": "E", "area_percent_of_strongest": null, "kinetic_energy_and_motion": "F 55%, Li 36%"}, {"frequency_cm-1": 289, "symmetry": "E", "area_percent_of_strongest": null, "kinetic_energy_and_motion": "F 51%, Li 29%, Mn 19%"}, {"frequency_cm-1": 305, "symmetry": "A1", "area_percent_of_strongest": null, "kinetic_energy_and_motion": "F 72%, Li 22%; bends FeF₆ groups"}, {"frequency_cm-1": 307, "symmetry": "E", "area_percent_of_strongest": null, "kinetic_energy_and_motion": "Li 46%, F 44%"}, {"frequency_cm-1": 329, "symmetry": "E", "area_percent_of_strongest": null, "kinetic_energy_and_motion": "F 68%, Fe 20%; bends FeF₆ groups"}, {"frequency_cm-1": 335, "symmetry": "A1", "area_percent_of_strongest": null, "kinetic_energy_and_motion": "F 69%, Li 29%; bends FeF₆ groups"}, {"frequency_cm-1": 368, "symmetry": "E", "area_percent_of_strongest": null, "kinetic_energy_and_motion": "F 59%, Li 37%"}, {"frequency_cm-1": 375, "symmetry": "E", "area_percent_of_strongest": null, "kinetic_energy_and_motion": "F 68%, Li 18%"}, {"frequency_cm-1": 381, "symmetry": "A1", "area_percent_of_strongest": null, "kinetic_energy_and_motion": "F 62%, Li 22%, Mn 16%; bends FeF₆ groups"}, {"frequency_cm-1": 395, "symmetry": "E", "area_percent_of_strongest": null, "kinetic_energy_and_motion": "F 89%; stretches Fe–F antisymmetrically"}, {"frequency_cm-1": 404, "symmetry": "E", "area_percent_of_strongest": null, "kinetic_energy_and_motion": "F 92%; stretches Fe–F antisymmetrically"}, {"frequency_cm-1": 425, "symmetry": "E", "area_percent_of_strongest": null, "kinetic_energy_and_motion": "F 88%; stretches Fe–F antisymmetrically"}, {"frequency_cm-1": 455, "symmetry": "A1", "area_percent_of_strongest": null, "kinetic_energy_and_motion": "F 72%, Fe 24%; stretches Fe–F antisymmetrically"}, {"frequency_cm-1": 468, "symmetry": "E", "area_percent_of_strongest": null, "kinetic_energy_and_motion": "F 74%, Fe 24%; stretches Fe–F antisymmetrically"}, {"frequency_cm-1": 510, "symmetry": "E", "area_percent_of_strongest": null, "kinetic_energy_and_motion": "F 60%, Fe 37%; stretches Fe–F antisymmetrically"}, {"frequency_cm-1": 516, "symmetry": "A1", "area_percent_of_strongest": null, "kinetic_energy_and_motion": "F 97%; stretches Fe–F symmetrically"}, {"frequency_cm-1": 539, "symmetry": "A1", "area_percent_of_strongest": null, "kinetic_energy_and_motion": "F 92%; stretches Fe–F symmetrically"}, {"frequency_cm-1": 547, "symmetry": "E", "area_percent_of_strongest": null, "kinetic_energy_and_motion": "F 60%, Fe 31%; stretches Fe–F antisymmetrically"}], "optical_modes_by_where_symmetry_allows_them": {"Raman": "12A1", "infrared": "14A2", "Raman and infrared": "26E"}, "mean_electronic_permittivity_in_PBEsol": null}, "ground_state": {"method": "r²SCAN+U", "program": "dft", "energy_above_hull_meV_per_atom": 12, "magnetic_order": "ferrimagnetic"}, "notes_on_the_results": {"notes": ["By the unsettled areas, the line of largest area, at 516 cm⁻¹ and of symmetry A1, has an efficiency of 55599 × 10⁻⁹ per cm and steradian, and 43% of the area of all the transverse lines. Together, they have 130347 × 10⁻⁹ per cm and steradian.", "In the vibration at 516 cm⁻¹, with the largest move of an atom taken as 0.1 Å, the first-order changes of length include +0.03 to +0.10 Å for Fe–F (1.94 Å long), −0.09 to +0.03 Å for Li–F (1.97 to 2.15 Å long, and changing most at 1.97) and −0.04 to −0.02 Å for Mn–F (2.07 to 2.17 Å long, and changing most at 2.07).", "For the three strongest lines by the unsettled areas, the sites with at least 15% of the kinetic energy are: F1 (70%) and F2 (19%) in the A1 line at 516 cm⁻¹; F3 (38%), F2 (33%) and F1 (21%) in the A1 line at 539 cm⁻¹; F1 (55%), Li (22%) and Mn (16%) in the A1 line at 381 cm⁻¹. An element's sites are numbered in the structure's order.", "With a least direct gap of only 0.55 eV in PBEsol, the Raman strengths are rough, and in our test a gap of 1.2 eV gave ZnO the wrong strongest line. They grow fast as a gap narrows, so any error in the gap shows in them, and a laser of 2.33 eV that is near the real gap, or above it, gives other strengths, by resonance.", "A separate calculation of its harmonic spectrum, by frozen waves, found no imaginary mode at its own wavevectors.", "The remaining notes are on the crystal's structure and ground state.", "The crystal lies 12 meV per atom above another structure of this formula, one from the Materials Project in space group P321 too but with its atoms arranged differently."]}, "run_times": {"this_property": ["r²SCAN+U finite-difference Γ-point phonons with their ground state (27 atoms, 45 k-points, spin-polarised): 20 min on 16 vCPUs (Intel Xeon).", "PBEsol single point, 3 runs (27 atoms, spin-polarised): from 32 s (36 k-points) to 33 s (45 k-points) on 4 vCPUs (Intel Xeon), summing to 97 s.", "PBEsol single point (27 atoms, 180 k-points, spin-polarised): 17 s on 16 vCPUs (Intel Xeon).", "PBEsol DFPT Raman tensors and χ⁽²⁾ with their ground state (27 atoms, 45 k-points, 96-point k-mesh for the field's response in a reduced basis, spin-polarised): 38 min on 16 vCPUs (AMD EPYC).", "PBEsol DFPT permittivity and Born charges with their ground state (27 atoms, 45 k-points, further k-points of its own for the field's response, spin-polarised): 67 s on 16 vCPUs (Intel Xeon).", "PBEsol single point with band energies, 2 runs (27 atoms, 180 k-points, spin-polarised): 35 s (bands at 54 k-points) and 36 s (bands at 24 k-points) on 16 vCPUs (Intel Xeon).", "Together these used 16 vCPU-hours."]}}